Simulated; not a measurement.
{"step": "CHCC(C)CC* → CCCC* + CHC*", "face": "Ru(10-11)", "about": "Part of a network of reactions for the thermal atomic layer deposition of Ru on itself. The slab was cut from the crystal at rev-vdW-DF2's lattice (a = 2.711, c = 4.276 Å), and is 6.5 Å thick, with its lowest 50% of atoms held. In rev-vdW-DF2 its surface energy is 10% above that of the lowest face that was tried, (0001). In rev-vdW-DF2's tests of this slab with Cl, CO and an adatom, a finer k-mesh than the energies' moved an energy of adsorption by up to 0.02 eV (1.0%), a wider cell (where the site was the same) by 0.008 eV (0.4%), and more held layers by 0.09 eV (4.8%), where the percentages are of those energies' mean size.", "method": "Plane-wave PAW DFT in our DFT code. rev-vdW-DF2 made the structures and vibrations, from starts that learned potentials proposed, and r²SCAN+rVV10, optB88-vdW and RPBE are single points on those structures. optB88-vdW is close kin to rev-vdW-DF2, so their agreement shows little, and RPBE has no dispersion, so it binds large fragments too weakly. A star marks what is adsorbed. Each fragment is alone in its cell on a clean face, where a film that grows is crowded and rough. Energies are electronic, with no zero-point energy unless they say so. The slab is Ru56, with its lowest 28 atoms held, in a cell of 0.93 nm² by 22.5 Å, with a dipole correction. Its k-mesh is 2×2 shifted for structures and 3×3 for energies, which are extrapolated from a Gaussian smearing of 0.2 eV. Each energy had a search for lower electronic states. rev-vdW-DF2's also tested for a magnet, and the other methods have spin only where it found one. Wavenumbers are with the slab held still, so by the reduced mass the stretch of a bond to one of its atoms is too low, by up to about half where that atom is much the lighter. Reactants and products are each at their lowest found, and apart, from runs that aren't among those timed here. Atoms count as bonded within 1.22 times the sum of their covalent radii plus 0.1 Å, and hollows of different stacking aren't told apart.", "search": "The learned potential PET-MAD began 18 scans and 40 guesses with the bonds half made, and refined the lowest, which it also tried at 24 other places. Another learned potential climbed from 32 copies of the lowest tops. DFT tried 1 of the lowest paths, and a lower one may exist. Moves between sites and conformers are taken to be faster than the step. One calculator jumped between all these structures, which is the likely cause of any warning on its trajectory's energy.", "known_errors": ["Against 15 barriers of small molecules on Ru, Rh, Ir and NiAl, derived from measurements (three are those of functionals that match molecular beams, one of them RPBE), the mean absolute error was 0.41 eV (46% of the mean size) in rev-vdW-DF2, 0.50 (55%) in r²SCAN+rVV10, 0.35 (39%) in optB88-vdW and 0.16 (18%) in RPBE. On average rev-vdW-DF2 put the 7 from the gas 0.56 eV (77%) too low, the 5 splittings on the surface 0.29 eV (31%) too low and the 3 recombinations 0.28 eV (22%) too high. In rev-vdW-DF2, 29 differences between them of over 0.2 eV (0.87 on average) were 58% off, and 86% had the right sign. So rev-vdW-DF2 missed our pass mark (0.2 eV and 25%, with differences under 50% off and 85% right in sign). RPBE met it. Trends between faces are barely tested. No measured case had a halogen, a precursor or a large ligand, or was on Mo or a silicide.", "A random 162 steps were searched again on PET-MAD alone, about three times as hard and from another seed. In rev-vdW-DF2 its top was over 0.1 eV lower (about 14% of a typical barrier) in 24, and that much higher in 11. Only 10 of the lower ones were converged saddles that lead to the products, and those were at most 0.5 eV lower.", "As a test of the program alone, VASP made r²SCAN+rVV10 single points on the same structures for 1099 steps of smaller fragments without spin. Its barriers differed from our DFT code's by a mean 0.004 eV (0.6% of their mean size), and by at most 0.03."], "outcome": "The top is a saddle that was converged on DFT's forces, with a negative curvature along its mode. DFT relaxations from its two sides gave the structures before and after it. Those could stop at 0.05 eV/Å, so either may be a shelf and no true minimum.", "top_above_the_reactants_eV": {"rev-vdW-DF2": 0.98, "r²SCAN+rVV10": 1.0, "optB88-vdW": 0.98, "RPBE": 1.05, "range": "0.07 eV, 7% of their mean size (0.02 eV without RPBE)"}, "reaction_energy_eV": {"rev-vdW-DF2": -0.32, "r²SCAN+rVV10": -0.46, "optB88-vdW": -0.25, "RPBE": -0.31, "range": "0.21 eV, 63% of their mean size (0.21 eV without RPBE)", "signs": "agree"}, "rates": {"about": "By transition-state theory, at kT/h over the highest in free energy of the top and the two sides, with no tunnelling, diffusion or count of equivalent paths. Where two fragments meet, a constant is per site, and is to be multiplied by both coverages. The adsorbate's atoms vibrate harmonically on a rigid slab, with imaginary modes and those under 50 cm⁻¹ raised to that, which understates the entropy of what is loosely bound.", "°C": [200, 300, 400], "forward": {"rev-vdW-DF2_zero_point_change_to_the_top_eV": -0.08, "rev-vdW-DF2_prefactor_over_the_top_at_300_°C_per_s": "1.1e+13", "log10_rate_constant_per_s": {"rev-vdW-DF2": [3.4, 5.1, 6.4], "r²SCAN+rVV10": [3.1, 4.9, 6.2], "optB88-vdW": [3.4, 5.2, 6.4], "RPBE": [2.6, 4.5, 5.8], "range": [0.8, 0.7, 0.6], "range_without_RPBE": [0.3, 0.3, 0.2]}}, "backward": {"rev-vdW-DF2_zero_point_change_to_the_top_eV": 0.0, "rev-vdW-DF2_prefactor_over_the_top_at_300_°C_per_s": "2.4e+12", "log10_rate_constant_per_s": {"rev-vdW-DF2": [-1.4, 1.0, 2.7], "r²SCAN+rVV10": [-3.2, -0.5, 1.4], "optB88-vdW": [-0.7, 1.6, 3.2], "RPBE": [-2.1, 0.4, 2.2], "range": [2.5, 2.1, 1.8], "range_without_RPBE": [2.5, 2.1, 1.8]}}}, "in_rev-vdW-DF2": {"apart": {"CHCC(C)CC*": "C to 4 Ru; C to 2 Ru (×3); C to 1 Ru; C to 3 Ru", "CHC*": "C to 4 Ru; C to 2 Ru", "CCCC*": "C to 3 Ru; C to 2 Ru (×2); C to 4 Ru"}, "along_the_path": {"before": {"eV_against_the_top_on_the_structures_mesh": -0.78, "parting_C3–C5_Å": 1.5, "bonded": "C to 3 Ru (×2); C to 2 Ru (×3); C to 1 Ru"}, "top": {"eV_against_the_top_on_the_structures_mesh": 0.0, "parting_C3–C5_Å": 2.13, "bonded": "C to 3 Ru (×3); C to 2 Ru (×2); C to 1 Ru"}, "after": {"eV_against_the_top_on_the_structures_mesh": -0.83, "parting_C3–C5_Å": 3.23, "bonded": "C to 3 Ru (×2); C to 2 Ru (×3); C to 4 Ru"}}, "at_the_top": {"bonds_to_the_slab_Å": {"C1–Ru(s)": [1.94, 2.06, 2.42], "C2–Ru(s)": [2.14, 2.24], "C3–Ru(s)": [2.12], "C4–Ru(s)": [1.95, 2.04, 2.24], "C5–Ru(s)": [2.0, 2.17, 2.48], "C6–Ru(s)": [2.09, 2.09]}, "own_bonds_Å": {"C1–C2": 1.38, "C2–C3": 1.42, "C3–C4": 1.39, "C5–C6": 1.39, "C6–H7": 1.09}, "bader_charge_e": -1.72, "bader_charges_e": {"C1": -0.39, "C2": -0.24, "C3": -0.12, "C4": -0.42, "C5": -0.35, "C6": -0.31, "H7": 0.11}, "work_function_eV": {"clean": 5.2, "with_it": 5.19}, "d_band_centre_of_the_bonded_atoms_when_clean_eV": -1.38, "largest_move_of_a_slab_atom_Å": 0.17, "wavenumbers_cm-1": "466i 192 240 289 323 376 382 407 422 435 480 507 520 602 650 907 935 1209 1253 1360 3063", "structure_Å": "C1 0.00 0.00 1.11; C2 1.31 -0.21 1.47; C3 2.04 -1.37 1.83; C4 3.30 -1.63 1.32; C5 0.86 -3.00 1.13; C6 -0.46 -2.93 1.57; H7 -0.85 -2.91 2.59; Ru(s) 1.73 1.15 -0.14; Ru(s) -1.00 1.27 0.05; Ru(s) -0.97 -1.52 0.11; Ru(s) 1.72 -1.57 -0.26; Ru(s) 4.05 -0.18 0.09; Ru(s) 4.07 -2.95 0.10; Ru(s) 1.73 -4.24 -0.19; Ru(s) -0.97 -4.32 0.09"}}, "run_times": ["a search for a fragment's poses with the learned potential PET-MAD (63 atoms): 428 s on 16 vCPUs (Intel Xeon).", "a search for a step's saddles with the learned potential PET-MAD (63 atoms): 439 s on 16 vCPUs (Intel Xeon).", "rev-vdW-DF2 search for a saddle and its ends in our DFT code, with the learned potential PET-MAD choosing the steps (63 atoms): 569 s on 16 vCPUs (Intel Xeon).", "rev-vdW-DF2 relaxation of a slab in our DFT code (56 atoms): 27 s on 16 vCPUs (AMD EPYC).", "rev-vdW-DF2 single point on a slab in our DFT code, with a search for lower electronic states, 3 runs (56 to 63 atoms): 19 to 489 s each on 16 vCPUs (AMD EPYC, Intel Xeon).", "r²SCAN+rVV10 single point on a slab in our DFT code, with a search for lower electronic states, 2 runs (56 to 63 atoms): 134 to 209 s each on 16 vCPUs (AMD EPYC).", "optB88-vdW single point on a slab in our DFT code, with a search for lower electronic states, 2 runs (56 to 63 atoms): 29 to 45 s each on 16 vCPUs (AMD EPYC).", "RPBE single point on a slab in our DFT code, with a search for lower electronic states, 2 runs (56 to 63 atoms): 34 to 65 s each on 16 vCPUs (AMD EPYC, Intel Xeon).", "searches for saddles and their ends with a learned potential, and not DFT (63 atoms): 15 s on one shared H100.", "rev-vdW-DF2 force constants of an adsorbate by finite differences in our DFT code, 2 runs (63 atoms): 192 to 307 s each on 16 vCPUs (AMD EPYC)."]}